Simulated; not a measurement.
{"series": "RuCl2* → RuCl* + Cl*, on the clean faces of conductors", "what_changes": "the face", "about": "These values are gathered from the members' own records, and the series may have further members that aren't given here. A pair of members is compared in the methods that have both. The methods disagree on it if two put it in opposite orders, each by more than any stated margin, and it's otherwise too close to tell if one is within that margin. Signs are counted likewise. A percentage is null where the mean size is within the margin. Agreement between methods doesn't show that they're right.", "quantities": [{"quantity": "the reaction's energy, in eV", "methods_and_checks": ["Plane-wave PAW DFT. rev-vdW-DF2 made the structures and vibrations, from starts that learned potentials proposed, and r²SCAN+rVV10, optB88-vdW and RPBE are single points on those structures. optB88-vdW is close kin to rev-vdW-DF2, so their agreement shows little, and RPBE has no dispersion, so it binds large fragments too weakly. A star marks what is adsorbed. Each fragment is alone in its cell on a clean face, where a film that grows is crowded and rough. Energies are electronic, with no zero-point energy unless they say so. Against 9 binding energies of H, O and small molecules on Ru, Rh and Ir, derived from measurements, the mean absolute error was 0.33 eV (29% of the mean size) in rev-vdW-DF2, 0.49 (43%) in r²SCAN+rVV10, 0.33 (29%) in optB88-vdW and 0.29 (25%) in RPBE. In rev-vdW-DF2, all of them were too strong. RPBE's error is mostly that of NH₃ and two alkanes, which it binds too weakly or not at all. In rev-vdW-DF2, 7 differences between them of over 0.2 eV (0.61 on average) were 25% off, and 100% had the right sign. So rev-vdW-DF2 missed our pass mark (0.2 eV and 25%, with differences under 50% off and 85% right in sign). Trends between faces are barely tested. No measured case had a halogen, a precursor or a large ligand, or was on Mo or a compound. In all 26 whole reactions that were checked against tabulated enthalpies (of metal halides, carbonyls and RuO₄), all four methods put the way from the gaseous precursor to the film too far uphill, by a mean 1.6 to 1.9 eV a molecule (47% to 57% of the mean size). Their spread doesn't show this error, and how it's shared among the steps is unknown."], "members": [{"member": "CsCl-type RuSi(110)", "rev-vdW-DF2": 0.56, "r²SCAN+rVV10": 0.65, "optB88-vdW": 0.55, "RPBE": 0.38}, {"member": "Ru(0001)", "rev-vdW-DF2": -0.32, "r²SCAN+rVV10": -0.29, "optB88-vdW": -0.29, "RPBE": -0.48}, {"member": "RuAl(100)", "rev-vdW-DF2": -0.54, "r²SCAN+rVV10": -0.35, "optB88-vdW": -0.6, "RPBE": -0.8}, {"member": "RuAl(110)", "rev-vdW-DF2": -0.27, "r²SCAN+rVV10": -0.23, "optB88-vdW": -0.25, "RPBE": -0.36}], "agreement": {"margin": 0.05, "all methods but RPBE": {"on_each_member's_sign": {"agree": 4, "disagree": 0}, "on_each_pair's_order": {"agree": 5, "disagree": 0, "too_close_to_tell": 1}}, "all methods": {"on_each_member's_sign": {"agree": 4, "disagree": 0}, "on_each_pair's_order": {"agree": 5, "disagree": 0, "too_close_to_tell": 1}}, "r²SCAN+rVV10 against rev-vdW-DF2": {"on_each_member's_sign": {"agree": 4, "disagree": 0}, "on_each_pair's_order": {"agree": 5, "disagree": 0, "too_close_to_tell": 1}, "mean_difference": 0.0875, "mean_absolute_difference_as_percent_of_the_mean_size": 20.7, "mean_absolute_difference_in_changes_between_members_as_percent_of_their_mean_size": 15.8}, "optB88-vdW against rev-vdW-DF2": {"on_each_member's_sign": {"agree": 4, "disagree": 0}, "on_each_pair's_order": {"agree": 5, "disagree": 0, "too_close_to_tell": 1}, "mean_difference": -0.005, "mean_absolute_difference_as_percent_of_the_mean_size": 7.1, "mean_absolute_difference_in_changes_between_members_as_percent_of_their_mean_size": 9.0}, "RPBE against rev-vdW-DF2": {"on_each_member's_sign": {"agree": 4, "disagree": 0}, "on_each_pair's_order": {"agree": 5, "disagree": 0, "too_close_to_tell": 1}, "mean_difference": -0.172, "mean_absolute_difference_as_percent_of_the_mean_size": 40.8, "mean_absolute_difference_in_changes_between_members_as_percent_of_their_mean_size": 15.8}}}, {"quantity": "the barrier, as the rise from the reactants to the highest of them, the top and the products, in eV", "methods_and_checks": ["Plane-wave PAW DFT. rev-vdW-DF2 made the structures and vibrations, from starts that learned potentials proposed, and r²SCAN+rVV10, optB88-vdW and RPBE are single points on those structures. optB88-vdW is close kin to rev-vdW-DF2, so their agreement shows little, and RPBE has no dispersion, so it binds large fragments too weakly. A star marks what is adsorbed. Each fragment is alone in its cell on a clean face, where a film that grows is crowded and rough. Energies are electronic, with no zero-point energy unless they say so. Against 15 barriers of small molecules on Ru, Rh, Ir and NiAl, derived from measurements (three are those of functionals that match molecular beams, one of them RPBE), the mean absolute error was 0.41 eV (46% of the mean size) in rev-vdW-DF2, 0.50 (55%) in r²SCAN+rVV10, 0.35 (39%) in optB88-vdW and 0.16 (18%) in RPBE. On average rev-vdW-DF2 put the 7 from the gas 0.56 eV (77%) too low, the 5 splittings on the surface 0.29 eV (31%) too low and the 3 recombinations 0.28 eV (22%) too high. In rev-vdW-DF2, 29 differences between them of over 0.2 eV (0.87 on average) were 58% off, and 86% had the right sign. So rev-vdW-DF2 missed our pass mark (0.2 eV and 25%, with differences under 50% off and 85% right in sign). RPBE met it. Trends between faces are barely tested. No measured case had a halogen, a precursor or a large ligand, or was on Mo or a silicide. In all 26 whole reactions that were checked against tabulated enthalpies (of metal halides, carbonyls and RuO₄), all four methods put the way from the gaseous precursor to the film too far uphill, by a mean 1.6 to 1.9 eV a molecule (47% to 57% of the mean size). Their spread doesn't show this error, and how it's shared among the steps is unknown."], "members": [{"member": "CsCl-type RuSi(110)", "r²SCAN+rVV10": 0.88, "optB88-vdW": 0.89, "RPBE": 0.87}, {"member": "Ru(0001)", "rev-vdW-DF2": 0.3, "r²SCAN+rVV10": 0.32, "optB88-vdW": 0.33, "RPBE": 0.38}, {"member": "RuAl(100)", "rev-vdW-DF2": 0.31, "r²SCAN+rVV10": 0.48, "optB88-vdW": 0.27, "RPBE": 0.27}, {"member": "RuAl(110)", "rev-vdW-DF2": 0.41, "r²SCAN+rVV10": 0.38, "optB88-vdW": 0.41, "RPBE": 0.39}]}]}